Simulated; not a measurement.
{"formula": "SrY4Se6", "space_group": "Cmcm", "property": "electric field gradients and quadrupole couplings", "method": {"name": "r²SCAN+rVV10", "program": "dft", "known_error": "In our tests on 74 crystals, 83 quadrupole couplings of various elements lay typically 10% from the measured ones, and within 25% four times in five, though small ones can be far off."}, "notes": ["The gradients are for atoms at rest. Vzz is the tensor's principal value of largest size. A coupling is the size of eQVzz/h, for the isotope's tabulated quadrupole moment Q (Stone, IAEA, INDC(NDS)-0833, 2021). A site's number counts its element's sites in the structure's order."], "caution": "Some of these results are doubtful; see the notes after them.", "values": {"sites": {"Sr": {"Vzz_1e21_V_per_m2": 5.95, "asymmetry": 0.35, "Vzz_axis": "along c", "isotope": "87Sr", "quadrupole_coupling_size_MHz": 43.9, "highest_NQR_line_MHz": 7.24}, "Y1": {"Vzz_1e21_V_per_m2": 0.34, "asymmetry": 0.8}, "Y2": {"Vzz_1e21_V_per_m2": -3.59, "asymmetry": 0.09}, "Se1": {"Vzz_1e21_V_per_m2": 1.8, "asymmetry": 0.83}, "Se2": {"Vzz_1e21_V_per_m2": -4.34, "asymmetry": 0.65}, "Se3": {"Vzz_1e21_V_per_m2": -0.62, "asymmetry": 0.92}, "Se4": {"Vzz_1e21_V_per_m2": -2.65, "asymmetry": 0.23}}}, "structure": {"cell": {"a": 4.084, "b": 13.414, "c": 20.907}, "sites": [["Sr", "4c", 0, 0.1595, 0.25], ["Y", "8f", 0, 0.0926, 0.6281], ["Y", "8f", 0, 0.3614, 0.5394], ["Se", "4a", 0, 0, 0], ["Se", "4c", 0, 0.8263, 0.25], ["Se", "8f", 0, 0.2696, 0.0873], ["Se", "8f", 0, 0.4549, 0.661]], "relaxed_in": "r²SCAN+rVV10", "starting_structure": "a calculated one from the Alexandria database"}, "ground_state": {"method": "r²SCAN+rVV10", "program": "dft", "energy_above_hull_meV_per_atom": 25, "magnetic_order": "none"}, "notes_on_the_results": {"notes": ["At Y1, Y2, Se1, Se2, Se3 and Se4, a coarser mesh of k-points may change the gradient by up to a quarter, or by 0.04 × 10²¹ V/m² where it is small.", "Where the asymmetry is near 1, Vzz's sign and axis say little."]}, "run_times": {"this_property": ["r²SCAN+rVV10 single point with electric field gradients, 2 runs (22 atoms): 58 s (160 k-points) and 81 s (441 k-points) on 16 vCPUs (Intel Xeon)."]}}